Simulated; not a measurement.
{"material": "amorphous Zr₅₈Al₄₂ oxide", "nominal_atomic_percent": {"Al": 15.05, "O": 64.16, "Zr": 20.79}, "how_its_cells_were_made": "The learned potential PET-MAD-S 1.6 cooled 6 melts of about 101 atoms (starting temperature 3300 to 4100 K) at 73 to 91 K/ps, with its pressure corrected to DFT's, to 45% of their starting temperature, and then to 300 K in a few ps. VASP, in r²SCAN+rVV10 without spin, then relaxed each glass's atoms and volume at 0 K. Springs kept the hot anions from pairing. So fast a quench leaves more disorder than a real glass has, and the composition may really crystallise or unmix.", "cell": "Number 3 of 6. One cell's values scatter about the glass's.", "atoms_in_the_cell": {"Al": 16, "O": 66, "Zr": 21}, "structure": {"method": "A learned potential's quench, last relaxed in r²SCAN+rVV10 by our DFT code.", "cubic_cell_side_angstrom": 10.694, "positions_angstrom": {"Al": [[4.53, 3.5, 7.78], [7.53, 1.8, 8.58], [0.01, 1.26, 3.04], [5.91, 9.97, 0.66], [2.0, 9.99, 6.87], [5.33, 4.88, 2.36], [2.65, 10.15, 3.58], [0.54, 7.54, 3.95], [3.23, 7.07, 4.29], [8.04, 6.4, 1.52], [4.4, 8.36, 6.33], [9.74, 8.58, 6.62], [1.37, 3.47, 8.08], [9.83, 2.1, 9.94], [5.8, 0.64, 3.3], [3.65, 1.53, 5.4]], "O": [[2.67, 2.59, 4.38], [4.41, 8.49, 4.55], [10.22, 8.35, 10.41], [5.77, 2.4, 8.59], [6.67, 9.75, 3.44], [8.74, 9.91, 5.6], [4.92, 9.86, 7.14], [7.59, 4.68, 5.94], [4.02, 0.43, 3.02], [0.48, 5.9, 0.09], [6.31, 6.25, 1.63], [5.55, 4.99, 8.27], [2.7, 8.41, 6.88], [9.43, 0.82, 8.44], [8.87, 5.16, 2.45], [3.66, 1.97, 7.12], [8.45, 5.88, 7.99], [3.24, 1.49, 0.32], [7.19, 1.92, 3.42], [0.86, 2.4, 9.44], [5.35, 1.33, 4.98], [7.37, 9.28, 10.63], [8.08, 1.26, 10.37], [6.8, 3.84, 0.7], [3.92, 6.47, 5.99], [0.27, 9.93, 6.77], [8.04, 7.65, 2.74], [6.15, 0.78, 1.47], [9.7, 7.64, 4.98], [2.15, 8.43, 3.38], [5.86, 7.63, 7.13], [0.12, 2.68, 6.93], [4.87, 9.88, 9.88], [4.97, 8.71, 1.47], [6.62, 4.58, 3.71], [10.48, 8.76, 2.73], [8.67, 3.19, 8.91], [3.03, 3.89, 8.8], [2.64, 0.01, 5.35], [1.98, 4.35, 6.53], [8.27, 6.24, 10.53], [4.64, 3.27, 2.52], [2.14, 9.26, 0.19], [2.8, 6.71, 9.04], [4.53, 5.05, 0.37], [0.15, 7.4, 7.48], [7.99, 2.22, 6.57], [5.63, 7.35, 9.75], [2.0, 3.89, 1.25], [5.05, 3.85, 6.07], [9.19, 0.49, 2.62], [0.29, 4.97, 8.31], [8.64, 8.68, 8.17], [4.36, 6.2, 3.24], [0.52, 6.3, 2.66], [6.81, 6.95, 4.87], [10.68, 1.4, 4.81], [1.63, 6.64, 5.03], [1.54, 0.55, 2.6], [2.52, 0.04, 8.41], [9.98, 4.68, 5.23], [2.73, 6.88, 0.98], [0.34, 3.05, 3.05], [9.61, 3.03, 0.8], [10.52, 0.46, 0.06], [6.85, 0.15, 8.37]], "Zr": [[0.04, 4.52, 1.66], [8.42, 5.82, 4.35], [5.83, 5.77, 6.33], [8.73, 9.46, 3.59], [6.61, 2.97, 5.02], [6.51, 8.84, 8.54], [2.67, 5.09, 10.45], [0.91, 7.86, 1.19], [6.31, 5.39, 10.11], [4.68, 0.64, 8.39], [1.77, 0.54, 10.21], [7.67, 2.27, 1.43], [1.93, 6.4, 7.1], [0.89, 3.36, 5.09], [9.06, 10.01, 9.87], [9.88, 6.62, 9.18], [9.62, 0.87, 6.42], [9.16, 4.19, 7.23], [3.79, 8.04, 10.48], [3.04, 2.26, 2.23], [5.83, 7.81, 3.14]]}}, "density": {"method": "The volume that VASP's r²SCAN+rVV10 gave after the learned potential's quench.", "known_error": "It was 4% from the measured density (root mean square) in 45 oxide glasses and dense films.", "g_per_cm3": 4.62}, "thermal_conductivity": {"method": "Calculated by the harmonic theory of Allen and Feldman, in r²SCAN+rVV10 without spin, by our plane-wave PAW DFT code. That relaxed the cell's atoms again at its volume, to 0.003 eV/Å, and found its force constants by perturbation theory, at 500 eV and Γ. They were interpolated to 4×4×4 wavevectors, with the long-ranged forces of the Born charges. A mode's diffusivity sums its couplings to the others by the heat flux, and we gave that sum's delta function a Gaussian's standard deviation of 1.3 meV, which is four spacings of the lower half of the modes. The modes have Bose–Einstein statistics, and the structure is frozen at every temperature. Anharmonicity, the long free paths of sound waves, any electrons' heat and a film's interfaces are left out.", "known_error": "It usually reads low, and it failed its check on films. For about 55 bulk oxide glasses at room temperature, it gave a median 0.8 of the measured value, and 0.65 to 1.1 for eight in ten. About a quarter of those were measured as diffusivities, which we multiplied by our own heat capacities. For 19 oxide and nitride films the median was 0.8 too, but that range was 0.5 to 1.6, and it predicted the changes between one laboratory's films no better than assuming none. In–Zn and In–Ga–Zn oxides read 0.45 to 0.75, and no oxide of Hf or Zr could be checked. Other temperatures are nearly unchecked, and the cold values can be much lower still, as Si₃N₄'s was at 100 K.", "at_300_k_w_per_m_k": 1.07, "along_x_y_and_z_at_300_k_w_per_m_k": [1.08, 1.1, 1.03], "by_temperature_w_per_m_k": {"100 K": 0.468, "150 K": 0.693, "200 K": 0.861, "250 K": 0.983, "300 K": 1.07, "400 K": 1.18, "500 K": 1.25, "600 K": 1.28}}, "dielectric_response": {"method": "Perturbation theory in r²SCAN+rVV10 by our DFT code, on a shifted 2×2×2 mesh, with the ions' part from the harmonic modes at Γ. One soft mode can dominate that part in a cell.", "known_error": "These weren't themselves checked against measurements. In 356 oxide cells both constants were a median 2% above those of a method in VASP, whose static constant erred by about 25% against measured oxides. That one was 1.6 to 1.8 times too high for five of nine films with much La or Zr, and only 0.4 to 0.6 of the four highest measured constants, those of Nb₂O₅, SrTa₂O₆, LaLuO₃ and a bismuth borate.", "electronic_dielectric_constant": 3.96, "static_dielectric_constant": 16.0, "mean_born_charges_e": {"Al": 2.99, "O": -2.31, "Zr": 5.0}}, "run_times": ["r²SCAN+rVV10 relaxation, perturbation theory with a field and Allen–Feldman sums in our DFT code (103 atoms): 433 s on 16 vCPUs (AMD EPYC)."]}